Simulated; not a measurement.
{"material": "amorphous Ti₀.₉Hf₀.₁O₂ on monolayer MoS₂", "family": "amorphous insulators on monolayer channels", "design": {"channel": "MoS2", "host": "Ti", "guest": "Hf", "share": 0.1, "nitrogen": 0}, "what": "one periodic stack of amorphous Ti₀.₉Hf₀.₁O₂ and monolayer MoS₂, with two interfaces", "formula": "Hf4Mo12Ti34H8O80S24", "method": "A stack is periodic, with one perfect trigonal prismatic sheet of 12 formula units between the two faces of a film of the insulator. The film was melted and quenched alone by the learned potential PET-MAD, with every mass set to 25 u, and four hydrogens on each face, which extra anions balance (two H₂O in an oxide). Restraints kept it within 21 Å, the anions apart, and each hydrogen on an anion near its face. That potential, with D3's dispersion, laid the sheet on the film and set the stack's height. Then r²SCAN+rVV10 relaxed its atoms for up to about eight steps at Γ, and r²SCAN at one other k-point lined up the sheet and the film's middle by the potentials at their atoms. The insulator's edges are medians over 6 cells of the glass alone, which PET-MAD quenched and r²SCAN relaxed. They are from PBE0 with 1/ε∞ of exact exchange, in one snapshot of PET-MAD's zero-point and 300 K vibrations. The sheet is cut from the 2H crystal, as r²SCAN+rVV10 relaxes that. Its edges are the free sheet's in HSE06, each moved as spin–orbit coupling moves r²SCAN's. The code is our DFT code, but for the crystal, the spin–orbit shifts and the glass's ε∞, which are VASP's.", "check_against_measurements": {"summary": "This method failed its check, against 20 barriers for holes by photoemission on MoS₂ and WS₂ of one or more layers. A change of insulator was 1.31 eV off (root mean square), where 0.5 was allowed and predicting no change gives 1.28. The values were 1.0 eV off, and the worst, one each of TiO₂ and ZnO, 2.5 eV. Three changes of channel on silica were 0.95 eV off, against 0.57. Six conduction edges by internal photoemission were from 0.4 eV too low to 1.4 eV too high. These figures are from before hydrogen was tethered to the anions in the melt. The channel's gap, which the barrier for electrons subtracts, is unchecked, as are the density, the permittivity and the bonds.", "properties": {}}, "caveats": ["The barriers rest on the dipoles of the film's faces, which the potential and the assumed amount of hydrogen set, and the standard errors leave that out. The potential feels no long-range field, and nothing keeps a film unpolarised. So a stack's barriers are for the film's middle, between faces whose own can differ by 2 eV. An insulator that is grown on a sheet may meet it quite differently, and its screening of the sheet's gap isn't included.", "A stack has a gap if r²SCAN gives it over 0.3 eV at its one k-point. The others are averaged in, and the mean is unsound if they are the majority.", "By our own rule, a cell is partly crystallised if its cations' strongest Bragg peak is over half a perfect crystal's. Glassy ones have 0.15 to 0.4 of it, and some lie between.", "The hybrid's gaps of these glasses can miss those of real films by about 2 eV either way. Silica's is 9.9 eV against a measured 8.9 (Afanas'ev and Stesmans, 2000).", "The quick quench leaves defects in some films, such as molecules of water, or silicon with under four anions."], "against_photoemission": "This very pair wasn't compared. In the check's TiO₂ on monolayer MoS₂, the barrier for holes is within 0.1 eV of one group's measured value. In the check's TiO₂ on multilayer MoS₂, the barrier for holes is 2.49 eV above one group's measured value. Those two groups' measurements conflict by about 2.5 eV, once the calculated change with thickness is allowed for. This design may miss by another amount.", "this_stack": {"electron_barrier_ev": 0.854, "hole_barrier_ev": 1.728, "r2scan_gap_at_one_k_point_ev": 2.126}, "mean_of_all_stacks": {"electron_barrier_ev": 0.544, "hole_barrier_ev": 2.038, "percent_with_a_gap": 100.0}, "partly_crystallised": false, "strongest_bragg_peak_of_the_cations": 0.373, "closest_pair_across_without_hydrogen": {"atoms": "S–O", "angstrom": 3.0}, "hydrogens_on_no_anion": 0, "oxygens_with_two_or_more_hydrogens": 0, "quench_ps": 14.1, "structure_from_learned_potential": {"lattice_angstrom": [[11.0, 0.0, 0.0], [-5.5, 9.526, 0.0], [0.0, 0.0, 23.716]], "sites_fractional": [["Mo", 0.149, 0.6534, 0.0608], ["S", 0.8137, 0.3187, 0.995], ["S", 0.8138, 0.3194, 0.1263], ["Mo", 0.314, 0.9863, 0.0606], ["S", 0.9831, 0.6541, 0.9957], ["S", 0.9817, 0.6548, 0.1246], ["Mo", 0.1465, 0.1522, 0.0601], ["S", 0.8132, 0.819, 0.9949], ["S", 0.8153, 0.821, 0.1262], ["Mo", 0.3129, 0.4851, 0.0616], ["S", 0.9799, 0.1531, 0.9949], ["S", 0.9805, 0.1526, 0.126], ["Mo", 0.4812, 0.8196, 0.0613], ["S", 0.1474, 0.486, 0.9955], ["S", 0.1462, 0.486, 0.1267], ["Mo", 0.4799, 0.3188, 0.0611], ["S", 0.1481, 0.9867, 0.9945], ["S", 0.1474, 0.987, 0.1259], ["Mo", 0.6478, 0.6534, 0.0614], ["S", 0.3142, 0.3201, 0.9952], ["S", 0.3113, 0.3172, 0.1261], ["Mo", 0.8138, 0.9858, 0.0605], ["S", 0.4798, 0.6513, 0.9967], ["S", 0.4809, 0.6529, 0.1272], ["Mo", 0.6476, 0.1525, 0.0607], ["S", 0.3152, 0.8199, 0.9953], ["S", 0.3144, 0.8206, 0.1264], ["Mo", 0.8143, 0.4855, 0.0603], ["S", 0.481, 0.153, 0.9952], ["S", 0.4808, 0.1525, 0.1264], ["Mo", 0.9812, 0.8213, 0.0601], ["S", 0.646, 0.4859, 0.9959], ["S", 0.6491, 0.4869, 0.1261], ["Mo", 0.9799, 0.3191, 0.0609], ["S", 0.6471, 0.9858, 0.9951], ["S", 0.6483, 0.9868, 0.1266], ["Ti", 0.7062, 0.7297, 0.3409], ["Ti", 0.9739, 0.6754, 0.3163], ["O", 0.5284, 0.7254, 0.8777], ["O", 0.9648, 0.8792, 0.7854], ["O", 0.1829, 0.4501, 0.8273], ["Hf", 0.9205, 0.5945, 0.4434], ["O", 0.6827, 0.0835, 0.3902], ["O", 0.4304, 0.8417, 0.4102], ["Ti", 0.5319, 0.7428, 0.5473], ["Ti", 0.4471, 0.6243, 0.6857], ["Ti", 0.2406, 0.2958, 0.4035], ["O", 0.2015, 0.4172, 0.4361], ["Ti", 0.8023, 0.0551, 0.3412], ["Ti", 0.0373, 0.9355, 0.3896], ["O", 0.7831, 0.3904, 0.3993], ["O", 0.1654, 0.7242, 0.4665], ["O", 0.6085, 0.1141, 0.591], ["O", 0.3413, 0.6474, 0.5129], ["O", 0.256, 0.1291, 0.6344], ["Ti", 0.2573, 0.3417, 0.7907], ["O", 0.6366, 0.4731, 0.5891], ["O", 0.8393, 0.1517, 0.7874], ["Ti", 0.41, 0.4015, 0.5686], ["Ti", 0.5764, 0.9613, 0.6372], ["O", 0.3683, 0.7444, 0.7908], ["O", 0.9783, 0.3295, 0.5714], ["O", 0.5473, 0.178, 0.4465], ["O", 0.6992, 0.5253, 0.4604], ["O", 0.8055, 0.5557, 0.8885], ["O", 0.4331, 0.8292, 0.5836], ["Hf", 0.1558, 0.454, 0.5127], ["O", 0.8257, 0.1174, 0.2695], ["O", 0.2966, 0.766, 0.325], ["O", 0.5109, 0.5578, 0.5234], ["Hf", 0.1106, 0.8245, 0.7855], ["O", 0.3756, 0.3354, 0.8477], ["Ti", 0.2179, 0.5945, 0.7651], ["O", 0.9416, 0.5742, 0.2527], ["O", 0.2521, 0.9918, 0.8327], ["O", 0.9379, 0.2289, 0.374], ["O", 0.5756, 0.2613, 0.8498], ["O", 0.971, 0.9265, 0.6017], ["Ti", 0.8058, 0.8684, 0.6376], ["O", 0.7616, 0.3384, 0.5536], ["O", 0.3022, 0.4788, 0.7369], ["O", 0.8983, 0.6163, 0.5322], ["O", 0.2362, 0.3435, 0.5461], ["O", 0.1885, 0.8377, 0.5961], ["Ti", 0.2728, 0.7714, 0.5325], ["O", 0.0551, 0.6317, 0.3744], ["Ti", 0.5626, 0.9983, 0.4548], ["O", 0.201, 0.9273, 0.7126], ["O", 0.7668, 0.0243, 0.606], ["O", 0.5581, 0.3976, 0.3482], ["Hf", 0.7552, 0.7051, 0.7662], ["O", 0.3913, 0.2832, 0.438], ["Ti", 0.1495, 0.9879, 0.5867], ["O", 0.4408, 0.2457, 0.5462], ["O", 0.3204, 0.2201, 0.7522], ["O", 0.8683, 0.926, 0.3571], ["O", 0.8874, 0.6153, 0.7724], ["Ti", 0.2414, 0.8049, 0.3924], ["Ti", 0.7298, 0.4305, 0.8293], ["O", 0.7814, 0.7243, 0.6828], ["O", 0.1049, 0.1152, 0.4123], ["O", 0.5301, 0.6368, 0.3734], ["O", 0.0799, 0.1936, 0.799], ["O", 0.888, 0.999, 0.7002], ["O", 0.2917, 0.3474, 0.332], ["Ti", 0.3961, 0.1655, 0.8169], ["O", 0.9722, 0.8047, 0.4418], ["O", 0.6504, 0.6407, 0.2781], ["O", 0.1164, 0.6785, 0.7251], ["Ti", 0.9825, 0.3268, 0.814], ["O", 0.4135, 0.9761, 0.6643], ["O", 0.6298, 0.8701, 0.3209], ["O", 0.0213, 0.4233, 0.7456], ["O", 0.1935, 0.0366, 0.5145], ["O", 0.6376, 0.0205, 0.7107], ["O", 0.75, 0.3406, 0.7546], ["O", 0.5299, 0.2607, 0.6629], ["O", 0.4191, 0.4905, 0.6349], ["O", 0.3972, 0.9628, 0.4992], ["O", 0.6007, 0.8756, 0.4946], ["O", 0.3858, 0.6013, 0.2839], ["Ti", 0.5867, 0.2776, 0.5907], ["O", 0.1273, 0.6703, 0.8307], ["Ti", 0.5542, 0.8192, 0.8123], ["Ti", 0.845, 0.2721, 0.4244], ["O", 0.1292, 0.5941, 0.5664], ["O", 0.5864, 0.9956, 0.8258], ["Ti", 0.3654, 0.1276, 0.6938], ["O", 0.726, 0.7652, 0.5595], ["O", 0.4712, 0.112, 0.7591], ["O", 0.0787, 0.8631, 0.3234], ["O", 0.774, 0.1423, 0.4874], ["O", 0.7508, 0.8761, 0.8057], ["O", 0.5865, 0.7836, 0.6387], ["O", 0.3195, 0.6859, 0.6829], ["O", 0.4528, 0.3822, 0.2365], ["Ti", 0.3485, 0.0999, 0.4695], ["Ti", 0.2498, 0.8129, 0.6674], ["Ti", 0.9347, 0.4926, 0.5754], ["O", 0.8955, 0.5052, 0.648], ["O", 0.8836, 0.3782, 0.8526], ["Ti", 0.6515, 0.126, 0.77], ["Ti", 0.9134, 0.0273, 0.772], ["O", 0.6331, 0.5177, 0.8046], ["O", 0.2563, 0.9794, 0.4067], ["Ti", 0.9074, 0.4947, 0.7237], ["Ti", 0.4537, 0.748, 0.3422], ["Ti", 0.4663, 0.4693, 0.3021], ["O", 0.9712, 0.4345, 0.471], ["Ti", 0.7995, 0.1803, 0.5619], ["O", 0.8245, 0.6494, 0.3584], ["O", 0.5621, 0.6936, 0.748], ["Ti", 0.7115, 0.6021, 0.5352], ["Ti", 0.5942, 0.3611, 0.4158], ["H", 0.947, 0.5922, 0.2127], ["H", 0.2882, 0.5622, 0.2745], ["H", 0.8877, 0.2148, 0.2606], ["H", 0.5354, 0.4259, 0.2129], ["H", 0.1911, 0.6925, 0.8619], ["H", 0.8854, 0.5528, 0.9037], ["H", 0.61, 0.7416, 0.8988], ["H", 0.4723, 0.4165, 0.8432]]}, "structure_after_r2scan": {"lattice_angstrom": [[11.0, 0.0, 0.0], [-5.5, 9.526, 0.0], [0.0, 0.0, 23.716]], "sites_fractional": [["Mo", 0.1103, 0.5592, 0.0537], ["S", 0.7745, 0.225, 0.987], ["S", 0.7746, 0.2256, 0.1189], ["Mo", 0.275, 0.8923, 0.0534], ["S", 0.9446, 0.5597, 0.9886], ["S", 0.9418, 0.5583, 0.1185], ["Mo", 0.1083, 0.0591, 0.0538], ["S", 0.7751, 0.7274, 0.9886], ["S", 0.7753, 0.7257, 0.1201], ["Mo", 0.2751, 0.3918, 0.0537], ["S", 0.9412, 0.0586, 0.9879], ["S", 0.9421, 0.0603, 0.1198], ["Mo", 0.4422, 0.7259, 0.0533], ["S", 0.1091, 0.3922, 0.9876], ["S", 0.1086, 0.3919, 0.1196], ["Mo", 0.4412, 0.2253, 0.0534], ["S", 0.1079, 0.8926, 0.9878], ["S", 0.1087, 0.8925, 0.1196], ["Mo", 0.609, 0.5594, 0.0537], ["S", 0.2742, 0.2249, 0.9879], ["S", 0.2751, 0.2254, 0.1196], ["Mo", 0.7751, 0.8928, 0.0544], ["S", 0.4421, 0.5583, 0.9878], ["S", 0.4419, 0.5597, 0.1193], ["Mo", 0.6081, 0.059, 0.0532], ["S", 0.2755, 0.7257, 0.9873], ["S", 0.2761, 0.7262, 0.1194], ["Mo", 0.7747, 0.3915, 0.0527], ["S", 0.441, 0.059, 0.9871], ["S", 0.4416, 0.0589, 0.1192], ["Mo", 0.9419, 0.7264, 0.0538], ["S", 0.6076, 0.3924, 0.9873], ["S", 0.6093, 0.3921, 0.1187], ["Mo", 0.9416, 0.226, 0.0534], ["S", 0.6095, 0.8923, 0.9878], ["S", 0.6077, 0.8928, 0.1197], ["Ti", 0.7225, 0.7614, 0.3443], ["Ti", 0.986, 0.6966, 0.3199], ["O", 0.4956, 0.7239, 0.863], ["O", 0.9691, 0.9035, 0.7876], ["O", 0.1863, 0.4716, 0.8349], ["Hf", 0.9318, 0.6198, 0.4462], ["O", 0.7029, 0.116, 0.3914], ["O", 0.4461, 0.8815, 0.4083], ["Ti", 0.5552, 0.7802, 0.5474], ["Ti", 0.4447, 0.6487, 0.6852], ["Ti", 0.2597, 0.3301, 0.4062], ["O", 0.221, 0.452, 0.4389], ["Ti", 0.8267, 0.0862, 0.3455], ["Ti", 0.0622, 0.967, 0.394], ["O", 0.7983, 0.4205, 0.4013], ["O", 0.1931, 0.7595, 0.4659], ["O", 0.6495, 0.1682, 0.6119], ["O", 0.3575, 0.675, 0.5198], ["O", 0.2642, 0.1504, 0.6369], ["Ti", 0.2626, 0.3635, 0.7921], ["O", 0.6597, 0.5098, 0.5955], ["O", 0.8423, 0.1733, 0.7937], ["Ti", 0.4224, 0.4281, 0.5723], ["Ti", 0.5851, 0.9855, 0.6411], ["O", 0.3782, 0.7765, 0.7689], ["O", 0.9916, 0.3569, 0.5735], ["O", 0.5632, 0.2104, 0.445], ["O", 0.7138, 0.5551, 0.4623], ["O", 0.8046, 0.5895, 0.8842], ["O", 0.4704, 0.8842, 0.5779], ["Hf", 0.1709, 0.4832, 0.5154], ["O", 0.8543, 0.1502, 0.2741], ["O", 0.3054, 0.7802, 0.3267], ["O", 0.5261, 0.5851, 0.5278], ["Hf", 0.1152, 0.8482, 0.7872], ["O", 0.3664, 0.3469, 0.8536], ["Ti", 0.2172, 0.6122, 0.7776], ["O", 0.9564, 0.6076, 0.2535], ["O", 0.2561, 0.0147, 0.835], ["O", 0.957, 0.2575, 0.3805], ["O", 0.5778, 0.2858, 0.8525], ["O", 0.9843, 0.9501, 0.604], ["Ti", 0.8179, 0.8957, 0.6388], ["O", 0.773, 0.3669, 0.5527], ["O", 0.3021, 0.5077, 0.7413], ["O", 0.9112, 0.6447, 0.5342], ["O", 0.2501, 0.3718, 0.549], ["O", 0.2073, 0.8655, 0.5978], ["Ti", 0.2912, 0.8022, 0.5339], ["O", 0.0634, 0.6472, 0.377], ["Ti", 0.5776, 0.0283, 0.455], ["O", 0.2085, 0.9491, 0.7167], ["O", 0.7735, 0.043, 0.6052], ["O", 0.5737, 0.4283, 0.3484], ["Hf", 0.7596, 0.7281, 0.7664], ["O", 0.4093, 0.3184, 0.4414], ["Ti", 0.1628, 0.0113, 0.5884], ["O", 0.4626, 0.2786, 0.5512], ["O", 0.3271, 0.2464, 0.7553], ["O", 0.8929, 0.9561, 0.3585], ["O", 0.8974, 0.6411, 0.773], ["Ti", 0.2456, 0.8313, 0.3887], ["Ti", 0.7291, 0.4534, 0.8279], ["O", 0.7969, 0.7538, 0.6843], ["O", 0.125, 0.1481, 0.4152], ["O", 0.5466, 0.6685, 0.3778], ["O", 0.0857, 0.218, 0.7999], ["O", 0.8965, 0.028, 0.7023], ["O", 0.3099, 0.382, 0.3346], ["Ti", 0.3997, 0.1879, 0.8195], ["O", 0.9941, 0.8346, 0.445], ["O", 0.6685, 0.6701, 0.282], ["O", 0.127, 0.6956, 0.7296], ["Ti", 0.9838, 0.3465, 0.8219], ["O", 0.4236, 0.0022, 0.6658], ["O", 0.6506, 0.9001, 0.326], ["O", 0.0298, 0.4463, 0.7535], ["O", 0.2116, 0.0692, 0.5172], ["O", 0.6352, 0.0201, 0.7196], ["O", 0.7588, 0.3623, 0.7575], ["O", 0.5336, 0.2956, 0.6678], ["O", 0.4282, 0.5104, 0.6404], ["O", 0.4194, 0.9997, 0.5005], ["O", 0.6173, 0.8988, 0.489], ["O", 0.412, 0.6376, 0.2855], ["Ti", 0.608, 0.3175, 0.5974], ["O", 0.1519, 0.706, 0.8361], ["Ti", 0.5552, 0.8436, 0.8032], ["Ti", 0.8558, 0.2992, 0.4278], ["O", 0.1379, 0.6238, 0.564], ["O", 0.5835, 0.0137, 0.8292], ["Ti", 0.3753, 0.1527, 0.6961], ["O", 0.744, 0.7967, 0.5598], ["O", 0.478, 0.1359, 0.7614], ["O", 0.1136, 0.8817, 0.3329], ["O", 0.7785, 0.1701, 0.4917], ["O", 0.7503, 0.8962, 0.8061], ["O", 0.5961, 0.8063, 0.6387], ["O", 0.3254, 0.7111, 0.6619], ["O", 0.4614, 0.412, 0.2353], ["Ti", 0.3656, 0.1316, 0.4714], ["Ti", 0.2593, 0.8338, 0.671], ["Ti", 0.9459, 0.5184, 0.5763], ["O", 0.9077, 0.5223, 0.6505], ["O", 0.8908, 0.4073, 0.8586], ["Ti", 0.6539, 0.1422, 0.7738], ["Ti", 0.9178, 0.0495, 0.7745], ["O", 0.634, 0.5335, 0.7988], ["O", 0.274, 0.0144, 0.4101], ["Ti", 0.9179, 0.5175, 0.7268], ["Ti", 0.4721, 0.7786, 0.3472], ["Ti", 0.4823, 0.499, 0.3017], ["O", 0.9836, 0.4626, 0.474], ["Ti", 0.8126, 0.2092, 0.5666], ["O", 0.8424, 0.6802, 0.3621], ["O", 0.5707, 0.7162, 0.7447], ["Ti", 0.7247, 0.6304, 0.5379], ["Ti", 0.6087, 0.3917, 0.4167], ["H", 0.9481, 0.603, 0.2131], ["H", 0.316, 0.6024, 0.2742], ["H", 0.9032, 0.2489, 0.2652], ["H", 0.541, 0.441, 0.2106], ["H", 0.1914, 0.721, 0.8736], ["H", 0.8821, 0.5854, 0.9018], ["H", 0.5565, 0.7448, 0.8952], ["H", 0.458, 0.4296, 0.8599]]}, "definitions": "The barrier for holes is the channel's valence edge less the insulator's, and that for electrons is the insulator's conduction edge less the channel's. By our own rule, the glass's valence edge passes over one filled level for every 20 anions, which in oxides usually puts it 0.2 to 0.7 eV under the highest, and with nitrogen can put it further. Its conduction edge passes over up to as many empty levels that are spread over fewer than ten atoms.", "run_times": ["r²SCAN and HSE06 on the channel in our DFT code, 2 runs (3 to 12 atoms): 8 to 30 s each on 16 vCPUs (AMD EPYC, Intel Xeon).", "melt, quench and vibrations of the glass with PET-MAD, 6 runs (102 atoms): 2,514 to 2,715 s each on 4 vCPUs (AMD EPYC).", "r²SCAN relaxation of the glass in our DFT code, 6 runs (102 atoms): 183 to 696 s each on 16 vCPUs (AMD EPYC, Intel Xeon).", "levels of the glass in our DFT code, once with HSE06 and twice with dielectric-dependent PBE0, 6 runs (102 atoms): 294 to 531 s each on 16 vCPUs (AMD EPYC, Intel Xeon).", "melt and quench of the film with PET-MAD, 16 runs (126 atoms): 794 to 2,657 s each on 4 vCPUs (AMD EPYC, Intel Xeon).", "relaxation of the sheet on the film with PET-MAD and D3, 16 runs (162 atoms): 258 to 628 s each on 4 vCPUs (AMD EPYC, Intel Xeon).", "r²SCAN+rVV10 relaxation of the stack in our DFT code, 16 runs (162 atoms): 73 to 143 s each on 16 vCPUs (AMD EPYC, Intel Xeon)."]}